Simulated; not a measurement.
{"formula": "Co4ZnGe6", "space_group": "I-42m", "property": "plasma frequency and Fermi velocity", "method": {"name": "r²SCAN", "program": "The DFT code and BoltzTraP2 26.3.1", "known_error": "In our tests on 28 metals, its plasma frequencies missed the measured ones by 13% in the median and were mostly too high, most of all in the magnets Fe and FeSn, at 1.7 and 2.6 times the measured."}, "notes": ["BoltzTraP2 interpolated the bands from 126 irreducible k-points. The sums over the Fermi surface are at 300 K, without spin–orbit coupling. The plasma frequency is Drude's, unscreened. All electrons are taken to have one mean free path λ, which isn't calculated. Correlations that make electrons heavier are left out.", "The remaining notes are on the crystal's structure and ground state.", "r²SCAN puts the magnetic metals Cr, Fe and Co too low in energy beside many of their compounds, so one that has been made can seem unstable, most of all where that element is among its competing phases."], "values": {"plasma_frequency_eV": 2.92, "rms_fermi_velocity_1e5_m_per_s": 4.66, "resistivity_times_mean_free_path_1e-16_ohm_m2": 28.6, "lowest_plasma_frequency_eV": 1.86, "highest_plasma_frequency_eV": 3.33, "resistivity_times_mean_free_path_along_best_axis_1e-16_ohm_m2": 22.5, "resistivity_times_mean_free_path_along_worst_axis_1e-16_ohm_m2": 63.3}, "structure": {"cell": {"a": 6.054, "c": 8.632}, "sites": [["Co", "8i", 0.186, 0.186, 0.4232], ["Zn", "2a", 0, 0, 0], ["Ge", "4c", 0, 0.5, 0], ["Ge", "8i", 0.1591, 0.1591, 0.7091]], "relaxed_in": "r²SCAN", "starting_structure": "a guess, made by putting other elements into another crystal's structure, and relaxing or resizing it with learned potentials"}, "ground_state": {"method": "r²SCAN", "program": "dft", "energy_above_hull_meV_per_atom": 52, "magnetic_order": "none"}, "notes_on_the_results": {"notes": ["The plasma frequency is 3.33 eV in the ab plane and 1.86 along c, with a root mean square of 2.92. On their own k-mesh, these sums have 0.22 states per eV and atom at the Fermi level.", "The resistivity times λ is 22.5 × 10⁻¹⁶ Ω m² in the ab plane and 63.3 along c, with a harmonic mean of 28.6."]}, "run_times": {"this_property": ["r²SCAN single point with band energies (11 atoms, 7×7×7 k-mesh, bands at 59 k-points): 27 s on 4 vCPUs (AMD EPYC).", "r²SCAN single point with band energies, 2 runs (11 atoms, 7×7×7 k-mesh): 15 s (bands at 126 k-points) and 23 s (bands at 320 k-points) on 16 vCPUs (AMD EPYC).", "BoltzTraP2, band interpolation and Boltzmann transport, 2 runs (11 atoms, 5 bands): 4 s (59 irreducible k-points) and 5 s (126 irreducible k-points) on 4 vCPUs (AMD EPYC).", "Together these used 13 vCPU-minutes."]}}